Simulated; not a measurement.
{"formula": "Cs2CdNp2Se6", "space_group": "C2/m", "property": "relaxed structure and formation energy", "method": {"name": "r²SCAN+rVV10", "program": "dft", "known_error": "On compounds of Pa to Cm in our tests, with or without rVV10, it missed over 50 measured formation enthalpies by 0.07 to 0.08 eV per atom and 147 volumes by 2.2% on average."}, "notes": ["A learned potential took the relaxation's first steps, and DFT finished it. No distortion of lower symmetry was looked for, except any that an order of spins or orbitals brings, so the crystal may be unstable against one.", "The values with spin–orbit coupling rest on a further run, with no atom moved and the spins started along c. All the others leave it out. With Pa to Cm we haven't tested the coupling's effect on the formation energy against measurement, and it can differ much between functionals and between programs.", "The hull is built from a list of measured and predicted phases of these elements, in the same method. Most of those were relaxed by a learned potential and then loosely by DFT, which in a few left the potential's cell as it was.", "In our tests the cohesive energies of Th to Cm missed by up to 1 eV per atom.", "A label such as Se1 counts that element's sites, in the structure's order.", "The formation energy is relative to bcc Cs, hcp Cd, α-Np and trigonal Se.", "Our list of phases has no other structure of this formula, so none was compared.", "A partly filled 5f shell has several states in r²SCAN, and a calculation can end in one that is up to 0.1 eV per atom above the lowest, with another gap and another ranking of the magnetic orders.", "The moments on neptunium are the spins alone, without the orbital moment, which opposes the spin and is usually as large or larger. The real moments on neptunium, and their order, may be quite different, or they may vanish.", "Neptunium has no stable isotope, so this crystal is radioactive.", "r²SCAN+rVV10 can choose the wrong magnetic order, or give one to a crystal that really has none."], "caution": "Some of these results are doubtful; see the notes after them.", "values": {"formation_energy_eV_per_atom": -1.422, "energy_above_hull_meV_per_atom": 61, "cohesive_energy_eV_per_atom": 4.05, "band_gap_eV": 1.13, "gap_is_direct": false, "least_direct_gap_eV": 1.14, "density_g_per_cm3": 5.83, "volume_Å3_per_atom": 34.31, "magnetic_order": "antiferromagnetic", "kind_of_order_is_decided_in_this_method": true, "net_moment_μB_per_formula_unit": 0.0, "formation_energy_with_spin_orbit_eV_per_atom": -1.418, "band_gap_with_spin_orbit_eV": 1.04, "dimensions_of_bonding": 3, "is_polar": false, "nearest_neighbours_Å": {"Np–Se": 2.83, "Cd–Se": 2.86, "Cs–Se": 3.58}, "neighbours": {"Cs": "6 Se (2 at 3.58, 2 at 3.59 and 2 at 3.60 Å)", "Cd": "6 Se (2 at 2.86 and 4 at 2.90 Å) [CdSe₆ octahedron, angles 86 to 94°]", "Np": "6 Se (4 at 2.83 and 2 at 2.84 Å) [NpSe₆ octahedron, angles 86 to 94°]", "Se1": "2 Np at 2.84 Å, 1 Cd at 2.86 Å and 2 Cs at 3.60 Å", "Se2": "2 Np at 2.83 Å, 1 Cd at 2.90 Å and 2 Cs at 3.58 and 3.59 Å"}, "lowest_mixture_of_other_formulas": [{"formula": "CsNp2Se5", "space_group": "Cmcm", "share_of_atoms": 0.485, "formation_energy_eV_per_atom": -1.565, "structure_is_by_analogy": true}, {"formula": "Cs2Cd3Se4", "space_group": "Ibam", "share_of_atoms": 0.273, "formation_energy_eV_per_atom": -1.053, "structure_is_by_analogy": true}, {"formula": "CsNpSe2", "space_group": "P6_3/mmc", "share_of_atoms": 0.242, "formation_energy_eV_per_atom": -1.803, "structure_is_from": "Alexandria"}], "energy_above_that_mixture_meV_per_atom": 61}, "structure": {"cell": {"a": 7.215, "b": 12.352, "c": 8.766, "beta": 104.9}, "sites": [["Cs", "4g", 0, 0.1629, 0], ["Cd", "2c", 0, 0, 0.5], ["Np", "4h", 0, 0.3328, 0.5], ["Se", "4i", 0.2768, 0, 0.3184], ["Se", "8j", 0.2308, 0.1705, 0.6843]], "relaxed_in": "r²SCAN+rVV10", "before_relaxation": {"source": "a calculated one from the Alexandria database", "space_group": "C2/m", "cell": {"a": 7.168, "b": 12.532, "c": 8.902, "beta": 104.89}, "sites": [["Cs", "4g", 0, 0.1623, 0], ["Cd", "2c", 0, 0, 0.5], ["Np", "4h", 0, 0.3338, 0.5], ["Se", "4i", 0.2833, 0, 0.3192], ["Se", "8j", 0.2303, 0.1728, 0.6821]]}}, "notes_on_the_results": {"notes": ["Through its 6 Se, Cd shares edges with 6 Np. Through its 6 Se, Np shares edges with 3 Cd and 3 Np. That count leaves out Cs.", "Against the structure on which the magnetic orders were first compared, the lowest one's relaxation strains the crystal by up to 1.4% and shifts atoms by up to 0.06 Å.", "The band gap is indirect, from the zone-boundary point k = (0, 1, 0.5) to a point near k = (0, 0.53, 0). The least direct gap lies at a point near k = (0, 0.52, 0). r²SCAN puts the filled 5f levels of neptunium too high and the empty ones too low, so the real gap may be much wider than r²SCAN's. Here k is in the reciprocal axes of the conventional cell."]}, "run_times": {"relaxation_and_ground_state": ["The learned potential PET-OMat, first guess at the structure, which DFT may not use (11 atoms): 10 s on 4 vCPUs (Intel Xeon).", "r²SCAN+rVV10 single point (11 atoms, 30 k-points, spin-polarised): 2.2 min on 4 vCPUs (Intel Xeon).", "r²SCAN+rVV10 single point, 19 runs (spin-polarised): from 33 s (11 atoms, 135 k-points, light settings) to 10 min (44 atoms, 48 k-points, light settings) on 16 vCPUs, summing to 53 min.", "r²SCAN+rVV10 relaxation, 2 runs (11 atoms, spin-polarised): 2.7 min (24 k-points, 6 steps) and 4.7 min (96 k-points, 7 steps) on 16 vCPUs (Intel Xeon).", "r²SCAN+rVV10 single point with band energies, 4 runs (11 atoms, spin-polarised): from 49 s (18 k-points, bands at 12 k-points) to 3.2 min (100 k-points, bands at 19 k-points) on 16 vCPUs (Intel Xeon), summing to 9.4 min.", "r²SCAN+rVV10+SOC single point with band energies (11 atoms, 18 k-points, bands at 12 k-points): 4.3 min on 16 vCPUs (Intel Xeon).", "Together these used 20 vCPU-hours."]}}